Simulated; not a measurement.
{"step": "Ru(cymene)(chd)* → Ru(cyclo[C(CH(CH2)(CH3))CHCHC(CH3)CHCH])(chd)* + H*", "abbreviations": {"cymene": "p-cymene, C10H14", "chd": "1,3-cyclohexadiene, C6H8"}, "face": "Ru(10-15)", "about": "Part of a network of reactions for the thermal atomic layer deposition of Ru on itself. The slab was cut from the crystal at rev-vdW-DF2's lattice (a = 2.711, c = 4.276 Å), and is 7.2 Å thick, with its lowest 50% of atoms held. It has narrow (0001) terraces, between steps of both close-packed sorts. In rev-vdW-DF2's tests of this slab with Cl, CO and an adatom, a finer k-mesh than the energies' moved an energy of adsorption by up to 0.01 eV (0.6%), a wider cell (where the site was the same) by 0.01 eV (0.6%), and more held layers by 0.13 eV (7.0%), where the percentages are of those energies' mean size.", "method": "Plane-wave PAW DFT in our DFT code. rev-vdW-DF2 made the structures and vibrations, from starts that learned potentials proposed, and r²SCAN+rVV10, optB88-vdW and RPBE are single points on those structures. optB88-vdW is close kin to rev-vdW-DF2, so their agreement shows little, and RPBE has no dispersion, so it binds large fragments too weakly. A star marks what is adsorbed. Each fragment is alone in its cell on a clean face, where a film that grows is crowded and rough. Energies are electronic, with no zero-point energy unless they say so. The slab is Ru100, with its lowest 50 atoms held, in a cell of 1.69 nm² by 25 Å, with a dipole correction. Its k-mesh is 2×2 shifted for structures and 2×2 shifted for energies, which are extrapolated from a Gaussian smearing of 0.2 eV. Each energy had a search for lower electronic states. rev-vdW-DF2's also tested for a magnet, and the other methods have spin only where it found one. Wavenumbers are with the slab held still, so by the reduced mass the stretch of a bond to one of its atoms is too low, by up to about half where that atom is much the lighter. Reactants and products are each at their lowest found, and apart, from runs that aren't among those timed here. For a metal complex that any cycle doses, a whole silane, H2, O2, O3 and N2O, that is only among the forms in which it lands from the gas. Free molecules and solids were relaxed in rev-vdW-DF2 too, in cells and meshes of their own, and each method has one cutoff for them and the slab. Atoms count as bonded within 1.22 times the sum of their covalent radii plus 0.1 Å, and hollows of different stacking aren't told apart.", "search": "The learned potential PET-MAD began 18 scans and 40 guesses with the bonds half made, and refined the lowest, which it also tried at 24 other places. Another learned potential climbed from 32 copies of the lowest tops. DFT tried 2 of the lowest paths, and a lower one may exist. Moves between sites and conformers are taken to be faster than the step. One calculator jumped between all these structures, which is the likely cause of any warning on its trajectory's energy.", "known_errors": ["Against 15 barriers of small molecules on Ru, Rh, Ir and NiAl, derived from measurements (three are those of functionals that match molecular beams, one of them RPBE), the mean absolute error was 0.41 eV (46% of the mean size) in rev-vdW-DF2, 0.50 (55%) in r²SCAN+rVV10, 0.35 (39%) in optB88-vdW and 0.16 (18%) in RPBE. On average rev-vdW-DF2 put the 7 from the gas 0.56 eV (77%) too low, the 5 splittings on the surface 0.29 eV (31%) too low and the 3 recombinations 0.28 eV (22%) too high. In rev-vdW-DF2, 29 differences between them of over 0.2 eV (0.87 on average) were 58% off, and 86% had the right sign. So rev-vdW-DF2 missed our pass mark (0.2 eV and 25%, with differences under 50% off and 85% right in sign). RPBE met it. Trends between faces are barely tested. No measured case had a halogen, a precursor or a large ligand, or was on Mo or a silicide.", "In all 26 whole reactions that were checked against tabulated enthalpies (of metal halides, carbonyls and RuO₄), all four methods put the way from the gaseous precursor to the film too far uphill, by a mean 1.6 to 1.9 eV a molecule (47% to 57% of the mean size). Their spread doesn't show this error, and how it's shared among the steps is unknown.", "A random 162 steps were searched again on PET-MAD alone, about three times as hard and from another seed. In rev-vdW-DF2 its top was over 0.1 eV lower (about 14% of a typical barrier) in 24, and that much higher in 11. Only 10 of the lower ones were converged saddles that lead to the products, and those were at most 0.5 eV lower.", "As a test of the program alone, VASP made r²SCAN+rVV10 single points on the same structures for 1099 steps of smaller fragments without spin. Its barriers differed from our DFT code's by a mean 0.004 eV (0.6% of their mean size), and by at most 0.03."], "outcome": "The top is a saddle that was converged on DFT's forces, with a negative curvature along its mode. DFT relaxations from its two sides gave the structures before and after it. Those could stop at 0.05 eV/Å, so either may be a shelf and no true minimum.", "top_above_the_reactants_eV": {"rev-vdW-DF2": 0.7, "r²SCAN+rVV10": 0.65, "optB88-vdW": 0.8, "RPBE": 1.01, "range": "0.36 eV, 46% of their mean size (0.15 eV without RPBE)"}, "top_above_the_free_molecule_eV": {"rev-vdW-DF2": -4.97, "r²SCAN+rVV10": -5.75, "optB88-vdW": -4.71, "RPBE": -1.04, "range": "4.71 eV, 114% of their mean size (1.04 eV without RPBE)", "signs": "agree"}, "reaction_energy_eV": {"rev-vdW-DF2": 0.08, "r²SCAN+rVV10": -0.01, "optB88-vdW": 0.16, "RPBE": 0.28, "range": "0.29 eV, 219% of their mean size (0.17 eV without RPBE)", "signs": "too near zero to tell"}, "rates": {"about": "By transition-state theory, at kT/h over the highest in free energy of the top and the two sides, with no tunnelling, diffusion or count of equivalent paths. Where two fragments meet, a constant is per site, and is to be multiplied by both coverages. The adsorbate's atoms vibrate harmonically on a rigid slab, with imaginary modes and those under 50 cm⁻¹ raised to that, which understates the entropy of what is loosely bound.", "°C": [200, 300, 400], "forward": {"rev-vdW-DF2_zero_point_change_to_the_top_eV": -0.15, "rev-vdW-DF2_prefactor_over_the_top_at_300_°C_per_s": "1.6e+12", "log10_rate_constant_per_s": {"rev-vdW-DF2": [6.4, 7.4, 8.2], "r²SCAN+rVV10": [6.8, 7.8, 8.5], "optB88-vdW": [5.3, 6.5, 7.4], "RPBE": [3.0, 4.6, 5.8], "range": [3.8, 3.2, 2.7], "range_without_RPBE": [1.5, 1.3, 1.1]}}, "backward": {"rev-vdW-DF2_zero_point_change_to_the_top_eV": -0.01, "rev-vdW-DF2_prefactor_over_the_top_at_300_°C_per_s": "7.9e+12", "log10_rate_constant_per_s": {"rev-vdW-DF2": [6.3, 7.5, 8.4], "r²SCAN+rVV10": [5.8, 7.1, 8.0], "optB88-vdW": [6.1, 7.4, 8.2], "RPBE": [5.1, 6.6, 7.5], "range": [1.2, 0.9, 0.9], "range_without_RPBE": [0.5, 0.4, 0.4]}}, "from_the_gas": {"about": "Of an ideal gas that is trapped at every collision, and then either leaves or takes this step, on 15 sites a nm².", "collisions_per_site_and_s_at_10_Pa": [4500.0, 4100.0, 3800.0], "log10_chance_per_collision": {"rev-vdW-DF2": [0.0, 0.0, 0.0], "r²SCAN+rVV10": [0.0, 0.0, 0.0], "optB88-vdW": [0.0, 0.0, 0.0], "RPBE": [0.0, 0.0, 0.0], "range": [0.0, 0.0, 0.0], "range_without_RPBE": [0.0, 0.0, 0.0]}}}, "in_rev-vdW-DF2": {"apart": {"Ru(cymene)(chd)*": "Ru to 5 Ru; C to 1 Ru (×8); C to 2 Ru", "Ru(cyclo[C(CH(CH2)(CH3))CHCHC(CH3)CHCH])(chd)*": "Ru to 5 Ru; C to 1 Ru (×9); H to 1 Ru; C to 3 Ru", "H*": "H to 2 Ru"}, "along_the_path": {"before": {"eV_against_the_top_on_the_structures_mesh": -0.54, "parting_C14–H17_Å": 1.12, "bonded": "Ru to 5 Ru; C to 1 Ru (×7); C to 2 Ru"}, "top": {"eV_against_the_top_on_the_structures_mesh": 0.0, "parting_C14–H17_Å": 1.56, "bonded": "Ru to 5 Ru; C to 1 Ru (×8); H to 1 Ru; C to 2 Ru"}, "after": {"eV_against_the_top_on_the_structures_mesh": -0.77, "parting_C14–H17_Å": 2.54, "bonded": "Ru to 5 Ru; C to 1 Ru (×8); H to 2 Ru; C to 2 Ru"}}, "at_the_top": {"bonds_to_the_slab_Å": {"Ru1–Ru(s)": [2.5, 2.56, 2.62, 2.63, 2.64], "C6–Ru(s)": [2.21], "C7–Ru(s)": [2.33], "C9–Ru(s)": [2.23], "C11–Ru(s)": [2.21], "C14–Ru(s)": [2.26], "H17–Ru(s)": [1.63], "C22–Ru(s)": [2.29], "C26–Ru(s)": [2.3, 2.45], "C28–Ru(s)": [2.19], "C30–Ru(s)": [2.18]}, "own_bonds_Å": {"C2–C6": 1.51, "C6–C7": 1.43, "C7–C9": 1.46, "C9–C11": 1.47, "C11–C12": 1.52, "C12–C14": 1.53, "C12–C18": 1.54, "C11–C22": 1.43, "Ru1–C24": 2.29, "C6–C24": 1.46, "C22–C24": 1.45, "C26–C28": 1.48, "C28–C30": 1.43, "C30–C32": 1.52, "C32–C35": 1.53, "Ru1–C38": 2.14, "C26–C38": 1.51, "C35–C38": 1.53}, "bader_charge_e": -0.89, "bader_charges_e": {"Ru1": 0.22, "C2": 0.02, "C6": -0.09, "C7": -0.11, "C9": -0.12, "C11": -0.09, "C12": 0.07, "C14": -0.14, "C18": 0.02, "C22": -0.12, "C24": -0.11, "C26": -0.2, "C28": -0.15, "C30": -0.14, "C32": 0.04, "C35": 0.05, "C38": -0.14}, "work_function_eV": {"clean": 4.87, "with_it": 3.85}, "d_band_centre_of_the_bonded_atoms_when_clean_eV": -1.43, "largest_move_of_a_slab_atom_Å": 0.18, "wavenumbers_cm-1": "891i 62 63 73 97 111 129 142 155 164 178 196 202 210 214 223 247 255 267 289 300 323 338 341 355 395 415 424 446 479 490 512 529 543 560 570 631 650 674 717 752 757 764 770 798 827 841 852 853 878 880 885 905 936 949 955 961 995 1000 1013 1022 1032 1039 1077 1087 1099 1102 1115 1141 1153 1159 1191 1229 1240 1252 1267 1273 1286 1306 1306 1328 1331 1342 1346 1359 1362 1392 1396 1403 1409 1422 1424 1431 1438 1442 1994 2535 2587 2784 2856 2857 2873 2899 2919 2932 2955 2960 2982 2987 2995 2999 3003 3005 3010 3016 3051 3070", "structure_Å": "Ru1 0.00 0.00 0.60; C2 3.07 -1.35 2.73; H3 4.02 -1.74 2.32; H4 2.29 -2.11 2.59; H5 3.23 -1.22 3.82; C6 2.70 -0.04 2.08; C7 3.75 0.81 1.59; H8 4.78 0.43 1.66; C9 3.59 2.24 1.37; H10 4.48 2.86 1.55; C11 2.28 2.83 1.71; C12 2.23 4.33 1.97; H13 2.83 4.84 1.15; C14 0.83 4.93 1.98; H15 0.87 6.03 1.99; H16 0.33 4.65 2.92; H17 -0.49 4.31 1.42; C18 2.98 4.69 3.27; H19 2.99 5.78 3.41; H20 2.48 4.22 4.13; H21 4.03 4.34 3.24; C22 1.23 1.98 2.16; H23 0.35 2.44 2.62; C24 1.39 0.55 2.34; H25 0.83 0.12 3.18; C26 -2.76 -1.01 1.61; H27 -3.44 -0.15 1.80; C28 -3.37 -2.31 1.95; H29 -4.37 -2.32 2.39; C30 -2.53 -3.47 2.09; H31 -2.96 -4.32 2.63; C32 -1.05 -3.23 2.32; H33 -0.63 -4.03 2.95; H34 -0.43 -3.29 1.38; C35 -0.81 -1.86 2.94; H36 -1.32 -1.84 3.92; H37 0.26 -1.73 3.14; C38 -1.37 -0.71 2.09; H39 -1.37 0.25 2.65; Ru(s) -0.81 1.22 -1.49; Ru(s) 0.55 -1.26 -1.48; Ru(s) -2.09 -1.07 -0.58; Ru(s) 1.17 2.26 -0.11; Ru(s) 2.52 -0.19 -0.11; Ru(s) 3.72 2.09 -0.85; Ru(s) -0.02 4.67 -0.10; Ru(s) -4.61 -0.88 0.00; Ru(s) -3.29 -3.38 0.04"}}, "notes": ["Whatever has over nine atoms other than H is in a wider cell than the rest. Each energy is taken against its own cell's clean slab."], "doubts": ["Some of these results are doubtful; see the notes after them."], "notes_on_the_results": {"doubts": ["Ru(cymene)(chd)* has a ring that lies on the slab, and holds its Ru by only one carbon, so it's well on the way to splitting.", "Ru(cyclo[C(CH(CH2)(CH3))CHCHC(CH3)CHCH])(chd)* has a ring that lies on the slab, and holds its Ru by only one carbon, so it's well on the way to splitting."]}, "run_times": ["a search for a fragment's poses with the learned potential PET-MAD (139 atoms): 2,611 s on 16 vCPUs (AMD EPYC).", "a search for a step's saddles with the learned potential PET-MAD (139 atoms): 1,977 s on 16 vCPUs (AMD EPYC).", "rev-vdW-DF2 search for a saddle and its ends in our DFT code, with the learned potential PET-MAD choosing the steps, 2 runs (139 atoms): 1,178 to 1,665 s each on 16 vCPUs (AMD EPYC, Intel Xeon).", "rev-vdW-DF2 relaxation of a slab in our DFT code (100 atoms): 60 s on 16 vCPUs (AMD EPYC).", "rev-vdW-DF2 single point on a slab in our DFT code, with a search for lower electronic states, 3 runs (100 to 139 atoms): 44 to 1,164 s each on 16 vCPUs (AMD EPYC, Intel Xeon).", "r²SCAN+rVV10 single point on a slab in our DFT code, with a search for lower electronic states, 2 runs (100 to 139 atoms): 226 to 1,255 s each on 16 vCPUs (AMD EPYC, Intel Xeon).", "optB88-vdW single point on a slab in our DFT code, with a search for lower electronic states, 2 runs (100 to 139 atoms): 54 to 91 s each on 16 vCPUs (AMD EPYC).", "RPBE single point on a slab in our DFT code, with a search for lower electronic states, 2 runs (100 to 139 atoms): 59 to 62 s each on 16 vCPUs (AMD EPYC, Intel Xeon).", "searches for saddles and their ends with a learned potential, and not DFT (139 atoms): 11 s on one shared H100.", "rev-vdW-DF2 force constants of an adsorbate by finite differences in our DFT code, 7 runs (139 atoms): 1,311 to 3,196 s each on 16 vCPUs (AMD EPYC, Intel Xeon)."]}